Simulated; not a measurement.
{"formula": "RuAsP", "space_group": "Pmn2_1", "property": "point defect", "of": {"defect": "Se on P's site"}, "method": {"name": "DD-RSH-CAM supercell at one k-point, with the atoms held where r²SCAN left them after a search in PBEsol, and corrected for its size", "program": "VASP 6.6.1, with our DFT code for the band gap and the permittivities, and pydefect 0.10.1 for the correction", "known_error": "Seventeen donors' levels were 0.19 eV from measured ones on average, but the six deeper than 0.1 eV were 0.4 off and the worst 1.7."}, "notes": ["Charges from +1 to −1 were calculated, in a supercell of 48 atoms whose images lie 10.0 Å apart. There, at one mean-value k-point, away from Γ, VASP relaxed eleven defect structures with PBEsol, and then, with r²SCAN, the best at each charge that the defect held. A relaxation stops, often at its first step in the second functional, once it is predicted to gain under 4 meV more in the first or 8 meV in the second, and that gain is counted. One that runs out of steps may have up to 50 meV left. The size correction (after Kumagai and Oba) uses a static permittivity of 28 to 34 by axis.", "VASP then ran DD-RSH-CAM on three of the defect's structures and on the perfect cell, with the atoms held. Those are the states that were stable in r²SCAN or might become so, and the hybrid hasn't tested any other charge. The valence-band top is the perfect cell's highest level, moved by r²SCAN's step from its k-point to the true top, and the gap of 0.8 eV is DD-RSH-CAM's by our DFT code. DD-RSH-CAM's share of exact exchange falls from 100% at short range to 5% at long range, which is the inverse of the crystal's electronic permittivity, and is half way between at 0.3 Å. Where a band edge is made of d levels whose shell isn't full, DD-RSH-CAM's gap can be far too wide: by 1 to 3 eV in the monoxides from MnO to NiO (Liu et al., 2020, J. Phys.: Condens. Matter 32, 015502). In our tests it is 0.7 eV too wide in TiO₂, whose shell is empty, and in LiCoO₂, whose cobalt has no moment, it is 6.5 eV where HSE06 gives 4.2.", "Only the nearest neighbours are listed, so longer bonds may be left out."], "caution": "Some of these results are doubtful; see the notes after them.", "values": {"host_band_gap_eV": 0.77, "stable_charges": [1, 0], "further_charges_may_be_stable": true, "transition_levels": [{"charges": "+1/0", "above_valence_band_eV": null, "below_conduction_band_eV": null}]}, "structure": {"cell": {"a": 2.946, "b": 6.063, "c": 5.273}, "sites": [["Ru", "2a", 0, 0.236, 0], ["As", "2a", 0, 0.6229, 0.1542], ["P", "2a", 0, 0.8838, 0.8204]], "relaxed_in": "r²SCAN", "starting_structure": "a calculated one from the Open Quantum Materials Database"}, "ground_state": {"method": "r²SCAN", "program": "our DFT code", "energy_above_hull_meV_per_atom": 6, "magnetic_order": "none"}, "notes_on_the_results": {"notes": ["As the Fermi level rises through the gap, the defect's charge goes from +1 to 0. (+1/0) isn't settled: at a charge of 0, not every starting structure settled in the search for a distortion that traps its electron. It isn't known whether the defect can turn negative.", "Counting from the valence-band top, the study from r²SCAN's energies, in HSE06's gap of 1.0 eV, has (+1/0) not settled.", "At a charge of +1, it has 3 Ru at 2.42 Å and 1 As at 2.46 Å, where P had 3 Ru at 2.35 Å and 1 As at 2.37 Å.", "At a charge of −1 the extra electrons spread widely from each of the search's usual starting structures that settled in PBEsol, whose conduction band lies too low. A DX centre isn't ruled out.", "These further numbers aren't settled. By DD-RSH-CAM's own states, at +1, 0 and −1, (+1/0) lies 0.20 eV inside the conduction band.", "The remaining notes are on the crystal's structure and ground state.", "In r²SCAN, a gap as narrow as this crystal's is often half the real one, or less."]}, "run_times": {"this_property": ["Our DFT code, r²SCAN DFPT permittivity and Born charges with their ground state (6 atoms, 240 k-points, further k-points of its own for the field's response): 27 s on 16 vCPUs (Intel Xeon).", "Our DFT code, RPA@r²SCAN dielectric matrix at one q-point with its ground state (6 atoms, 4 k-points, 845 empty bands, 150 eV screening cutoff): 19 s on 4 vCPUs (Intel Xeon).", "Our DFT code, DD-RSH-CAM single point (6 atoms, 225 k-points): 87 s on 16 vCPUs (Intel Xeon).", "Our DFT code, DD-RSH-CAM's screened stand-in single point with band energies (6 atoms, 225 k-points, bands at 7 k-points): 1.7 min on 16 vCPUs (Intel Xeon).", "Our DFT code, r²SCAN single point (6 atoms, 108 k-points): 7 s on 4 vCPUs (Intel Xeon).", "Our DFT code, HSE06 single point with band energies (6 atoms, 225 k-points, bands at 7 k-points): 1.9 min on 16 vCPUs (Intel Xeon).", "Our DFT code, r²SCAN single point with band energies (6 atoms, 250 k-points, bands at 4 k-points): 13 s on 4 vCPUs (Intel Xeon).", "Our DFT code, r²SCAN DFPT Γ-point phonons, permittivity and Born charges with their ground state (6 atoms, 240 k-points, further k-points of its own for the field's response): 24 s on 16 vCPUs (AMD EPYC).", "pydefect, finite-size charge corrections, 12 runs: 2 to 3 s each on 4 vCPUs (AMD EPYC), summing to 28 s.", "Its runs, timed or not, include those on the perfect crystal, and the semilocal search for the defect's structures."]}}